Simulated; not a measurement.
{"formula": "Y2Si2O7", "space_group": "Pnma", "property": "relaxed structure and formation energy", "method": {"name": "r²SCAN", "program": "dft", "known_error": "On oxides and halides in our tests, it missed measured formation enthalpies by 0.07 eV per atom and volumes by 1% on average. Its competing phases and elements may have used any of our builds. Put on one zero, their energies agreed within 0.13 meV per atom in nine of ten, but about one magnetic run in fifty ended in another state."}, "notes": ["A learned potential took the relaxation's first steps, and DFT finished it. No distortion of lower symmetry was looked for, except any that an order of spins or orbitals brings, so the crystal may be unstable against one.", "The hull is built from a list of measured and predicted phases of these elements, in the same method. Most of those were relaxed by a learned potential and then loosely by DFT, which in a few left the potential's cell as it was.", "In our tests the cohesive energies of 22 transition metals missed by 0.4 eV per atom on average, and a compound carries its elements' errors in proportion.", "A label such as Si1 counts that element's sites, in the structure's order.", "The formation energy is relative to hcp Y (ferromagnetic in r²SCAN, unlike the real metal; the moments lower that metal by about 40 meV per Y atom), diamond Si and O₂ molecules.", "The gap in r²SCAN is typically 20 to 30% too narrow, by our tests."], "values": {"formation_energy_eV_per_atom": -3.5, "energy_above_hull_meV_per_atom": 5, "cohesive_energy_eV_per_atom": 6.91, "band_gap_eV": 5.95, "gap_is_direct": true, "least_direct_gap_eV": 5.95, "density_g_per_cm3": 4.09, "volume_Å3_per_atom": 12.76, "magnetic_order": "none", "dimensions_of_bonding": 3, "is_polar": false, "nearest_neighbours_Å": {"Si–O": 1.61, "Y–O": 2.22}, "neighbours": {"Y": "7 O at 2.22 to 2.49 Å", "Si1 and Si2": "4 O at 1.61 to 1.68 Å [SiO₄ tetrahedron, angles 99 to 117°]", "O1": "2 Si at 1.67 and 1.68 Å (157° apart) and 2 Y at 2.49 Å", "O2, O3, O4 and O5": "1 Si at 1.61 Å and 2 Y at 2.22 to 2.45 Å"}, "shortest_distances_of_other_pairs_Å": {"Y–Si": 3.13, "Si–Si": 3.28, "Y–Y": 3.8}, "lowest_mixture_of_other_formulas": [{"formula": "Y2SiO5", "space_group": "C2/c", "share_of_atoms": 0.727, "formation_energy_eV_per_atom": -3.656, "structure_is_from": "the Materials Project"}, {"formula": "SiO2", "space_group": "P3_221", "share_of_atoms": 0.273, "formation_energy_eV_per_atom": -3.021, "structure_is_from": "the Materials Project"}], "energy_above_that_mixture_meV_per_atom": -18}, "measured": ["Measured on Y2Si2O7 (phase not stated): density 4.06 g/cm³.", "Measured on Y2Si2O7 (C2/m): volume 12.92 Å³/atom (280 K, diffraction).", "Measured on Y2Si2O7 (C2/m): volume 12.91 Å³/atom (100 K, diffraction)."], "structure": {"cell": {"a": 13.68, "b": 8.154, "c": 5.032}, "sites": [["Y", "8d", 0.1255, 0.0096, 0.1605], ["Si", "4c", 0.1812, 0.25, 0.6222], ["Si", "4c", 0.4595, 0.25, 0.1246], ["O", "4c", 0.0797, 0.25, 0.4391], ["O", "4c", 0.1552, 0.25, 0.9336], ["O", "4c", 0.3995, 0.25, 0.8482], ["O", "8d", 0.0476, 0.5812, 0.7913], ["O", "8d", 0.2328, 0.0858, 0.5115]], "relaxed_in": "r²SCAN", "before_relaxation": {"source": "a calculated one from the Materials Project", "space_group": "Pnma", "cell": {"a": 13.841, "b": 8.223, "c": 5.096}, "sites": [["Y", "8d", 0.1257, 0.0094, 0.1581], ["Si", "4c", 0.1811, 0.25, 0.6206], ["Si", "4c", 0.4599, 0.25, 0.1256], ["O", "4c", 0.0803, 0.25, 0.4355], ["O", "4c", 0.1549, 0.25, 0.9311], ["O", "4c", 0.4003, 0.25, 0.8496], ["O", "8d", 0.0471, 0.5816, 0.7932], ["O", "8d", 0.2327, 0.0856, 0.5106]]}}, "notes_on_the_results": {"notes": ["Through its 7 O, Y shares edges with 2 Y and 2 Si, and corners with 3 Y and 4 Si. Through its 4 O, each Si shares edges with 2 Y, and corners with 4 Y and 1 Si (Si–O–Si 157°).", "The crystal lies 5 meV per atom above another structure of this formula, a measured one (COD 2013549) in space group C2/m. That structure has a formation energy of −3.505 eV per atom and 13.1 Å³ per atom, and is listed with 11 atoms in its primitive cell. On its own mesh of k-points, that structure's gap is 5.5 eV in r²SCAN.", "No moments survive from a start with parallel spins.", "The band gap is direct, at Γ."]}, "run_times": {"relaxation_and_ground_state": ["The learned potential PET-MAD, first guess at the structure, which DFT may not use (44 atoms): 11 s on 4 vCPUs (AMD EPYC).", "r²SCAN single point, 2 runs (44 atoms): 10 s (24 k-points, spin-polarised) and 15 s (72 k-points) on 16 vCPUs (AMD EPYC).", "r²SCAN relaxation (44 atoms, 24 k-points, 5 steps): 17 s on 16 vCPUs (AMD EPYC).", "r²SCAN single point with band energies, 2 runs (44 atoms, 24 k-points): 21 s (bands at 7 k-points) and 26 s (bands at 78 k-points) on 16 vCPUs.", "Together these used 24 vCPU-minutes."]}}